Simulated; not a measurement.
{"formula": "LaCuTeS", "space_group": "R-3m", "property": "lattice thermal conductivity", "of": {"temperature_K": 300}, "method": {"name": "harmonic phonons by finite displacements in r²SCAN+rVV10", "program": "Our DFT code for the forces and phonopy 4.13 for the interpolation, with our own scripts for the force constants and sums", "known_error": "In our tests of r²SCAN, 11 of 136 crystals with a measured structure had an imaginary mode, and in 7 crystals whose lowest mode was at 20i to 73i cm⁻¹, VASP's lay within 9 cm⁻¹ of it."}, "notes": ["Wavevectors q are in the reciprocal axes of the conventional cell.", "The values leave out spin–orbit coupling.", "The remaining notes are on the crystal's structure and ground state.", "r²SCAN+rVV10 puts Cu's and Ag's filled d levels too high, so such a compound's gap is typically 0.6 to 1.1 eV too narrow, and can close.", "With spin–orbit coupling a gap in r²SCAN+rVV10 is usually too narrow, so it needn't be nearer the real one than the gap without."], "structure": {"cell": {"a": 4.542, "c": 34.372}, "sites": [["La", "6c", 0, 0, 0.1103], ["Cu", "6c", 0, 0, 0.302], ["Te", "6c", 0, 0, 0.3807], ["S", "6c", 0, 0, 0.1968]], "relaxed_in": "r²SCAN+rVV10", "starting_structure": "a calculated one from the Alexandria database"}, "values": {"conductivity_W_per_m_K": null}, "ground_state": {"method": "r²SCAN+rVV10", "program": "our DFT code", "energy_above_hull_meV_per_atom": 112, "magnetic_order": "none"}, "notes_on_the_results": {"notes": ["No conductivity was calculated, since the Boltzmann equation needs every phonon to be real.", "There are imaginary modes at 1 of the 4 wavevectors that were calculated. The lowest calculated mode is 13i cm⁻¹ at q = (0, 0, 3/2). It has 37% of its kinetic energy on Te, 30% on La and 26% on Cu, and moves the atoms mostly perpendicular to c. Cu moves furthest. So the crystal would probably distort at 0 K, unless zero-point motion prevents it. Heat can make such a structure stable, which harmonic phonons can't show.", "The remaining notes are on the crystal's structure and ground state.", "The crystal lies 112 meV per atom above another structure of this formula, a measured one (COD 4322569) in space group P2_1/c."]}, "run_times": {"this_property": ["Our DFT code, r²SCAN+rVV10 single point (8 atoms, 392 k-points): 28 s on 4 vCPUs (Intel Xeon).", "Our DFT code, r²SCAN+rVV10 single point, 28 runs: from 20 s (8 atoms, 392 k-points) to 96 s (16 atoms, 196 k-points) on 16 vCPUs, summing to 29 min.", "Our DFT code, r²SCAN DFPT permittivity and Born charges with their ground state (8 atoms, 121 k-points, further k-points of its own for the field's response): 25 s on 16 vCPUs (Intel Xeon).", "phonopy, phonon spectrum and thermal properties from given force constants (8 atoms): 2 s on 4 vCPUs (AMD EPYC).", "phonopy, phonon density of states from given force constants (8 atoms): 2 s on 4 vCPUs (AMD EPYC).", "Together these used 7.8 vCPU-hours."]}}